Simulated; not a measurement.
{"property": "capture of carriers at a defect's level", "host": "monoclinic HfO₂", "formula": "HfO2", "space_group": "P2_1/c", "defect": "Nb on a site of Hf next to Sc on a site of Hf", "symbol": "Nb_Hf–Sc_Hf", "level": "(0/-1)", "series": ["Capture at the levels of Nb_Hf–Sc_Hf in monoclinic HfO₂", "Capture at the (0/-1) level of Nb_Hf in monoclinic HfO₂, alone and with a neighbouring defect", "Capture at the (0/-1) level of Sc_Hf in monoclinic HfO₂, alone and with a neighbouring defect"], "method": "Every value is calculated by DFT, and not measured, in our plane-wave PAW DFT code. Each is under its method's name: the screened hybrid HSE06; DD-r²SCAN, which is r²SCAN with a share of 1/ε∞ = 0.22 of unscreened exact exchange; the middle-range hybrid HISS; or plain r²SCAN, whose gap is too narrow. The cell has 144 sites, on r²SCAN's lattice, with one mean-value k-point and smooth cutoffs centred on 510 eV (HSE06 and HISS) and 540 eV (DD-r²SCAN and r²SCAN). Each charge's start came from a search of many sites, shapes and spins in r²SCAN and HSE06, on an earlier build. HSE06 relaxed those starts. To find two states that a downhill path joins, one charge's structure is then given the other charge and relaxed. Each method relaxed both states at those spins, and followed each along the line through the minima, with closed shells kept unpolarised. Lower electronic states were searched for at both minima's structures, and not at the other points. The points take a looser SCF tolerance than the default, which moved a test's energy by under 0.2 meV. Where the carrier leaves its orbital on the defect, the difference of the two curves is extended as a straight line. Levels have Kumagai and Oba's correction (Phys. Rev. B 89, 195205), and count from that method's own band edges. The ions beyond the cell are added, as a second vibration that a point charge displaces, to the relaxation energies, Huang–Rhys factors, light, barriers and cross-sections. Cross-sections follow Alkauskas, Yan and Van de Walle (Phys. Rev. B 90, 075202), on each method's anharmonic curves. All take HSE06's electron–phonon coupling with the bands within 26 meV of the edge, uncorrected for the cell's charge, and a point charge's Sommerfeld factor at HSE06's harmonic mean mass. That analysis is by our own code. There is no spin–orbit coupling, dispersion term, vibrational entropy or narrowing of the gap by vibrations.", "lab_check": {"result": "This kind missed most of the marks that were set before it was compared with measurements. Only its levels passed. The figures are HSE06's, mostly for Si, Ge and GaN, and no gate oxide or silicon nitride was checked.", "levels": "Passed in HSE06 and DD-r²SCAN, and missed in the other two. 55 of 57 were found, and missed by 0.13 eV on average (10% of the gap), and by up to 0.67. DD-r²SCAN's missed by 0.13, HISS's by 0.18 and r²SCAN's by 0.28. Differences within a host missed by 0.14 eV, which is 90% of their mean size, though those over 0.2 eV had the right sign in 93% of pairs. The only three in oxides (Ga₂O₃ and ZnO) were all about 0.4 eV too shallow (34 to 71% of their depth). HSE06's gaps of GaN and AlN are 8% too narrow, and the other hybrids' 5 to 16% too wide. Oxides' gaps may be further off.", "relaxation_energies": "Missed. 20 were too large by 0.17 eV on average (53% of the measured mean), as an offset and not a factor, and the other hybrids' were larger still. In GaN about 0.07 eV of that comes from how the measured ones are defined. Changes within a host were good to 28%, and those over 0.1 eV had the right sign in 96% of pairs. Ten phonon energies were 37% too low, largely as they leave out the ions beyond the cell.", "light": "Missed. All 16 energies were too low, by 0.45 eV on average (17%; DD-r²SCAN's missed by 12% and HISS's by 11%) and by up to 1.3 in ZnO, though changes over 0.2 eV within a host all had the right sign. Ten widths in GaN were within 11% on average, but their order was unreliable.", "cross_sections": "Missed badly. 30 of 44 got a value. The 16 that release under three times their relaxation energy were off by a median factor of 10, and by up to 10⁵. The other 14 were off by a median factor of about 6,000, and by up to 10¹⁰ or more, nearly all too low, as were all 7 at attractive centres.", "barriers": "Missed. The cross-sections' own had a value for only 11, which missed by 0.02 eV on average, or as much as their size. Of the 16 classical barriers on the curves, 8 were under 0.1 eV, and the rest were 0.12 to 2.3 eV. So a high barrier or a small cross-section here doesn't show that the real capture is slow."}, "known_error": "A random sample, of 69 levels of 25 defects, was repeated in HSE06 in a cell about twice as large, at one k-point. In gaps over 2 eV the levels moved by 0.3% of the gap on average, the relaxation energies by 1.5% of their mean and the barriers by 5% of theirs. In narrower gaps those were 1.3%, 7% and 27%, the last mostly in a few cases. Cross-sections typically moved under twofold, but at worst by over 10⁵ (in Ge). By the later, fuller set of those repeats, about one in nine distances between the minima, and one in seven Huang–Rhys factors, moved by 10% or more. Searching 26 crossings in all coordinates changed their barriers by about 20% of their mean, and lowered 5 by over 0.1 eV. In a small cell, VASP's HSE06 repeated 172 sums of the two relaxation energies to 0.3% of their mean in the wider gaps, and to 0.5% in the narrower. In one more it ended in another electronic state, and was 55% higher. A barrier that rests on an extended curve is rough. Searching 61 defects again, with three times the random moves, found a lower state at 7 of their 183 stable charges (4%).", "definitions": "Q is the mass-weighted distance along the straight line from the higher charge's minimum (x = 0) to the lower's (x = 1). A charge's relaxation energy is its energy at the other's structure above its own minimum. Its phonon energy is from the cell's curvature along Q about that minimum, and its Huang–Rhys factor counts the phonons in its relaxation. A barrier on the curves is the least classical energy at which the two states meet, with the carrier at its band's edge. Tunnelling or a crossing off the line can make a real activation energy far lower, and a repulsive centre's field adds to it. Marcus's is (released − λ)²/4λ, for the mean relaxation energy λ, where the two are within twofold. A capture is inverted if it releases more than the final charge's relaxation energy. Light's energies are vertical ones, between the level and that band's edge. They're given where they lie in the gap and both charges keep the carrier on the defect, and don't show that it glows. A width is at half height, for a Gaussian. It takes one vibration along the line for all those in the cell, and so is narrower than they would give wherever soft and stiff ones both take part. A cross-section is for direct capture by many phonons alone, into one final structure, and is the coefficient over √(3kT/m), with the density-of-states mass. It leaves out capture through excited or hydrogen-like states, other vibrations, Auger capture and light, so a real one can be far larger. The carrier is taken to be in its band, though many oxides trap holes by themselves. A host's atom between the sites, with an empty site beside it, has sometimes just swung aside by about 1 Å, with its bonds whole. A small v is a vacancy.", "notes_with_values_in_HSE06_unless_they_name_another_method": ["In this host HSE06 traps a hole with no defect, about 0.11 eV from its band's edge. So a defect binds one only by as much as its level is deeper than that."], "band_gap_eV": {"HSE06": 5.72, "DD-r²SCAN": 6.58, "HISS": 6.58, "r²SCAN": 4.59}, "level_above_valence_band_eV": {"HSE06": 4.01, "DD-r²SCAN": 4.37, "HISS": 4.39, "r²SCAN": 3.38}, "distance_between_the_minima_u½Å": {"HSE06": 1.35, "DD-r²SCAN": 1.35, "HISS": 1.34, "r²SCAN": 1.32}, "longest_move_of_an_atom_Å": {"HSE06": 0.1, "DD-r²SCAN": 0.11, "HISS": 0.1, "r²SCAN": 0.1}, "part_of_each_relaxation_energy_from_ions_beyond_the_cell_eV": 0.28, "states": [{"charge": 0, "net_spin_μB": 0, "structure_in_HSE06": "One Nb lies on a 7-fold site of Hf, with 7 O at 1.87 to 2.28 Å. One Sc lies on a 7-fold site of Hf, with 7 O at 2.05 to 2.27 Å. Those two atoms are 3.87 Å apart.", "relaxation_energy_eV": {"HSE06": 0.93, "DD-r²SCAN": 0.96, "HISS": 1.01, "r²SCAN": 0.85}, "phonon_energy_meV": {"HSE06": 56, "DD-r²SCAN": 57, "HISS": 60, "r²SCAN": 53}, "Huang_Rhys_factor": {"HSE06": 15.0, "DD-r²SCAN": 15.0, "HISS": 16.0, "r²SCAN": 14.0}}, {"charge": -1, "net_spin_μB": 1, "structure_in_HSE06": "One Nb lies on a 7-fold site of Hf, with 7 O at 1.96 to 2.28 Å. One Sc lies on a 7-fold site of Hf, with 7 O at 2.05 to 2.31 Å. Those two atoms are 3.85 Å apart.", "relaxation_energy_eV": {"HSE06": 0.94, "DD-r²SCAN": 0.98, "HISS": 1.03, "r²SCAN": 0.84}, "phonon_energy_meV": {"HSE06": 54, "DD-r²SCAN": 56, "HISS": 58, "r²SCAN": 52}, "Huang_Rhys_factor": {"HSE06": 15.0, "DD-r²SCAN": 16.0, "HISS": 16.0, "r²SCAN": 14.0}}], "electron_capture": {"reaction": "Nb_Hf–Sc_Hf(0) + e⁻ → Nb_Hf–Sc_Hf(-1)", "centre": "neutral", "energy_released_eV": {"HSE06": 1.71, "DD-r²SCAN": 2.21, "HISS": 2.19, "r²SCAN": 1.2}, "barrier_rests_on_an_extended_curve_in": "r²SCAN", "barrier_on_the_curves_eV": {"r²SCAN": 0.04}, "Marcus's_barrier_eV": {"HSE06": 0.16, "DD-r²SCAN": 0.39, "HISS": 0.33, "r²SCAN": 0.04}, "emitted_light_eV": {"HSE06": 0.77, "DD-r²SCAN": 1.23, "HISS": 1.16, "r²SCAN": 0.36}, "its_width_at_0_K_eV": {"HSE06": 0.57, "DD-r²SCAN": 0.59, "HISS": 0.62}, "absorbed_light_that_frees_the_carrier_eV": {"HSE06": 2.63, "DD-r²SCAN": 3.17, "HISS": 3.2, "r²SCAN": 2.05}, "direct_multiphonon_cross_section_at_300_K_cm²": {"HSE06": 5.4e-16, "DD-r²SCAN": 7.9e-18, "HISS": 2.6e-17, "r²SCAN": 5.8e-15}, "its_range_among_the_hybrids_in_decades": 1.8, "in_HSE06": {"coupling_eV_per_u½Å": 0.052, "coupling_taken_at": "Nb_Hf–Sc_Hf(-1)", "Sommerfeld_factor_at_300_K": 1.0, "coefficient_at_300_K_cm³_per_s": 5e-09, "cross_section_cm²": {"150 K": 5.1e-16, "450 K": 7.2e-16}, "its_activation_energy_near_300_K_eV": 0.01}}, "hole_capture": {"reaction": "Nb_Hf–Sc_Hf(-1) + h⁺ → Nb_Hf–Sc_Hf(0)", "centre": "attractive", "energy_released_eV": {"HSE06": 4.01, "DD-r²SCAN": 4.37, "HISS": 4.39, "r²SCAN": 3.38}, "barrier_on_the_curves_eV": {"HSE06": "over 2.5", "DD-r²SCAN": "over 2.5", "HISS": "over 2.5"}, "Marcus's_barrier_eV": {"HSE06": "over 2.5", "DD-r²SCAN": "over 2.5", "HISS": "over 2.5", "r²SCAN": 1.91}, "emitted_light_eV": {"HSE06": 3.08, "DD-r²SCAN": 3.41, "HISS": 3.38, "r²SCAN": 2.54}, "its_width_at_0_K_eV": {"HSE06": 0.56, "DD-r²SCAN": 0.58, "HISS": 0.6, "r²SCAN": 0.54}, "absorbed_light_that_frees_the_carrier_eV": {"HSE06": 4.95, "DD-r²SCAN": 5.35, "HISS": 5.42, "r²SCAN": 4.22}, "doubts_on_the_cross_section": "In HSE06 the capture releases over three times its relaxation energy, where one vibration gives far too little, and other routes usually take over. The coupling along the line is very weak, as it is where symmetry forbids it, so other vibrations, or a band just past the edge, may carry the capture. An attractive centre often captures much faster through its hydrogen-like states.", "direct_multiphonon_cross_section_at_300_K_cm²": {"HSE06": "under 1e-24", "DD-r²SCAN": "under 1e-24", "HISS": "under 1e-24", "r²SCAN": "under 1e-24"}, "in_HSE06": {"coupling_eV_per_u½Å": 0.0032, "coupling_taken_at": "Nb_Hf–Sc_Hf(0)", "Sommerfeld_factor_at_300_K": 15.0}}, "agreement_between_methods": {"the_level_lies": {"in the gap's upper half": "HSE06, DD-r²SCAN, HISS and r²SCAN"}, "the_lower_barrier_on_the_curves_is": {"the electron's": "HSE06, DD-r²SCAN, HISS and r²SCAN"}, "the_electron's_capture_is": {"inverted": "HSE06, DD-r²SCAN, HISS and r²SCAN"}, "the_hole's_capture_is": {"inverted": "HSE06, DD-r²SCAN, HISS and r²SCAN"}, "range_of_λ_among_the_hybrids_as_percent_of_its_mean": 9}, "atoms_in_HSE06": {"orbital_that_takes_the_carrier": "By Löwdin's projections at x = 0.5 and one k-point, which can make like atoms differ, it has 75% on Nb1 (mostly d), and 1% on the half of the atoms that is furthest from the defect.", "bonds_and_near_distances_that_change_most_Å_from_0_to_-1": ["O4–Nb1 2.056 → 2.164", "Hf2–O4 2.332 → 2.227", "O1–Nb1 1.868 → 1.957", "Hf1–O1 2.192 → 2.105", "O2–Nb1 1.957 → 2.036", "O1–Sc1 2.164 → 2.089"], "columns": "atom | place at x = 0, in Å from the defect's middle | move to x = 1, in Å | moments at x = 0 and 1, in μB | Bader charges likewise", "nearest_atoms": ["Nb1 | -1.44 -1.28 0.21 | -0.02 -0.01 0.03 | 0.00 0.77 | 2.94 2.55", "Sc1 | 1.44 1.28 -0.21 | -0.04 -0.02 -0.01 | 0.00 0.01 | 2.18 2.18", "O1 | -0.35 0.09 -0.46 | -0.01 0.07 -0.04 | 0.00 0.02 | -1.24 -1.30", "O2 | 0.15 -2.38 0.49 | 0.04 -0.06 0.03 | 0.00 0.02 | -1.29 -1.33", "O3 | 0.23 2.76 0.53 | 0.01 0.02 -0.01 | 0.00 0.00 | -1.35 -1.36", "O5 | -0.76 -0.69 2.07 | 0.01 0.02 0.03 | 0.00 0.01 | -1.32 -1.33", "O6 | -2.98 -0.24 1.15 | -0.06 0.04 0.06 | 0.00 0.02 | -1.36 -1.39", "O7 | 0.65 1.92 -2.08 | 0.01 0.01 -0.03 | 0.00 0.00 | -1.35 -1.35", "O8 | 2.07 -0.22 1.22 | 0.01 0.00 0.00 | 0.00 0.00 | -1.41 -1.41", "O9 | 3.01 2.40 -1.20 | 0.00 0.00 0.00 | 0.00 0.00 | -1.41 -1.41", "O10 | -2.60 -0.29 -1.39 | -0.03 0.01 -0.01 | 0.00 0.01 | -1.38 -1.39", "O11 | 2.53 -0.30 -1.42 | 0.00 -0.01 -0.01 | 0.00 0.00 | -1.40 -1.40", "O12 | 2.59 2.33 1.45 | 0.00 0.00 0.01 | 0.00 0.00 | -1.40 -1.41", "Hf1 | -1.03 0.85 -2.39 | 0.01 -0.02 0.02 | 0.00 0.01 | 2.77 2.76", "Hf2 | -1.03 -4.36 -2.39 | -0.01 0.01 0.00 | 0.00 0.01 | 2.76 2.77"]}, "curves_in_HSE06": {"columns": "x | Q in u½Å | the cell's energy in eV above its own minimum, of Nb_Hf–Sc_Hf(0) | of Nb_Hf–Sc_Hf(-1). Brackets mark a point that the curve leaves out, as one charge's electrons are changing their state there or before it, and a dash one that wasn't obtained.", "points": ["-1.86 | -2.50 | 2.615 | –", "-1.39 | -1.87 | 1.413 | –", "-0.93 | -1.25 | 0.611 | (2.369)", "-0.46 | -0.62 | 0.146 | 1.401", "0.00 | 0.00 | 0.000 | 0.655", "0.25 | 0.34 | 0.042 | 0.367", "0.50 | 0.67 | 0.165 | 0.162", "0.75 | 1.01 | 0.367 | 0.040", "1.00 | 1.35 | 0.645 | 0.000", "1.47 | 1.97 | 1.359 | 0.138", "1.97 | 2.65 | 2.419 | 0.597", "2.49 | 3.35 | 3.802 | 1.399", "3.04 | 4.09 | 5.576 | 2.600"]}, "host_crystal": {"primitive_cell_Å": ["5.1136 0.0000 -0.0068", "0.0000 5.1816 0.0000", "-0.8647 0.0000 5.2237"], "supercell_matrix": [[-1, 2, -1], [1, 2, 1], [2, -1, -1]], "nearest_image_Å": 12.4, "means_over_directions_in_r²SCAN": {"optical_permittivity": 4.55, "static_permittivity": 17.6, "mean_longitudinal_optical_phonon_meV": 83}, "masses_of_one_band_and_valley_in_HSE06": {"electron": {"density_of_states": 1.6, "harmonic_mean": 1.3}, "hole": {"density_of_states": 3.1, "harmonic_mean": 2.7}}}, "run_times": ["HSE06 relaxation and search for lower electronic states in our DFT code, 3 runs (144 atoms): 30 to 45 s each on one H100.", "HSE06 in our DFT code: both charges' relaxations, the points of both curves, and the searches for lower electronic states (144 atoms): 282 s on one H100.", "HSE06 relaxation of the perfect supercell, and band edges in the primitive cell, in our DFT code (144 atoms): 19 s on one H200.", "HSE06 electron–phonon couplings with the band edges in our DFT code (144 atoms): 186 s on one H100.", "DD-r²SCAN in our DFT code: both charges' relaxations, the points of both curves, and the searches for lower electronic states (144 atoms): 340 s on one H100.", "DD-r²SCAN relaxation of the perfect supercell, and band edges in the primitive cell, in our DFT code (144 atoms): 17 s on one H200.", "HISS in our DFT code: both charges' relaxations, the points of both curves, and the searches for lower electronic states (144 atoms): 381 s on one H100.", "HISS relaxation of the perfect supercell, and band edges in the primitive cell, in our DFT code (144 atoms): 49 s on one H200.", "r²SCAN in our DFT code: both charges' relaxations, the points of both curves, and the searches for lower electronic states (144 atoms): 1,054 s on 32 vCPUs (Intel Xeon 6975P-C).", "r²SCAN relaxation of the perfect supercell, and band edges in the primitive cell, in our DFT code (144 atoms): 20 s on 32 vCPUs (AMD EPYC)."]}